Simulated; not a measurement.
{"formula": "RbAuUSe3", "space_group": "Cmcm", "property": "surface energy and band edges", "of": {"face": "(1 3 0)", "termination": "Au, with Rb at 0.39 Å beneath it as cut"}, "method": {"name": "r²SCAN+rVV10 on a slab", "program": "dft", "known_error": "Magnets with a gap are untested, and on ten faces of other crystals ionisation energies were on average 0.8 eV too low in r²SCAN and 0.4 eV off in HSE06, and up to 1.7 and 1.1 too low."}, "notes": ["The slab was started in the crystal's magnetic order, and no other was tried at the face.", "Its f electrons can settle in other orbitals than the crystal's, which isn't checked directly. In our tests that moved a metal's surface energy by about 0.1 J/m², and made an oxide's far too high.", "The moments are sizes, for each element's outermost atoms, however deep those lie. Each is within a sphere whose radius is about 0.4 of its atom's shortest bond, so a change in that bond at the face changes the value by that alone.", "The cut breaks 5.7 Rb–Se (3.44 to 3.55 Å), 3.8 U–Se (2.89 Å) and 1.9 Au–Se (2.67 Å) bonds per nm², for the two new faces together.", "The slab's atoms weren't shaken in DFT, so any distortion that orders the orbitals at the face may have been missed. In our tests with a U on six faces whose ions have a choice of orbitals, shaking lowered two surface energies, by 12 and 23%.", "The slab is bare and stoichiometric. A learned potential (PET-OMat) chose its cut and starting positions, from which r²SCAN+rVV10 relaxed it, with its middle held. A reconstruction may have been missed.", "The remaining notes are on the crystal's structure and ground state.", "A partly filled 5f shell has several states in r²SCAN, and a calculation can end in one that is up to 0.1 eV per atom above the lowest, with another gap and another ranking of the magnetic orders.", "The ground state's moments on uranium are the spins alone, without the orbital moments that spin–orbit coupling brings. The real moments on uranium, and their order, may be quite different, or they may vanish.", "r²SCAN puts the filled 5f levels of uranium too high and the empty ones too low, so the real gap may be much wider than r²SCAN's.", "r²SCAN+rVV10 can choose the wrong magnetic order, or give one to a crystal that really has none."], "caution": "Some of these results are doubtful; see the notes after them.", "structure": {"cell": {"a": 4.171, "b": 15.013, "c": 10.738}, "sites": [["Rb", "4c", 0, 0.2517, 0.25], ["Au", "4c", 0, 0.5442, 0.25], ["U", "4a", 0, 0, 0], ["Se", "4c", 0, 0.9336, 0.25], ["Se", "8f", 0, 0.3707, 0.5438]], "relaxed_in": "r²SCAN+rVV10", "starting_structure": "a calculated one from the Materials Project", "slab": {"atoms": 72, "thickness_A": 19.2, "surface_cell": {"a": 9.77, "b": 10.74, "gamma": 90.0}}}, "values": {"surface_energy_J_per_m2": 0.47, "ionisation_energy_eV": 4.29, "electron_affinity_eV": 3.79, "tensile_surface_stress_averaged_over_directions_N_per_m": 0.2, "outer_atoms_move_out_from_slab_middle_A": {"Au": -0.5}, "moment_within_spheres_of_topmost_atoms_μB": {"U": 2.01}, "their_moment_within_spheres_in_the_crystal_μB": {"U": 2.04}}, "ground_state": {"method": "r²SCAN+rVV10", "program": "dft", "energy_above_hull_meV_per_atom": 0, "magnetic_order": "ferromagnetic", "kind_of_order_is_decided_in_this_method": false}, "notes_on_the_results": {"notes": ["Those differ slightly, which adds to the error of any difference between the runs, and can by itself fail a check.", "A calculation of the band edges in HSE06 failed.", "Spin–orbit coupling is left out, which can narrow the gap, and move a band edge by up to about 1 eV if that has Au or U character.", "The remaining notes are on the crystal's structure and ground state.", "The magnetic order is undecided, since the lowest states are too close to rank with confidence.", "The magnetic order is in doubt, since the runs that ranked the orders may have filled the orbitals differently."]}, "run_times": {"this_property": ["The learned potential PET-OMat, first guess at the structure, which DFT may not use (12 atoms): 9 s on 4 vCPUs (AMD EPYC).", "The learned potential PET-OMat, screening and relaxations of candidate slabs, 3 runs (at most 96 atoms): from 82 s (1 face) to 4.1 min (15 faces) on 16 vCPUs (Intel Xeon), summing to 7.3 min.", "r²SCAN+rVV10 relaxation in a fixed cell, 4 runs (9 k-points, spin-polarised, cell with vacuum): from 2.5 min (48 atoms, 6 steps) to 9.3 min (72 atoms, 5 steps) on 16 vCPUs, summing to 20 min.", "r²SCAN+rVV10 single point, 9 runs (spin-polarised): from 25 s (12 atoms, 99 k-points) to 4.6 min (72 atoms, 12 k-points, cell with vacuum) on 16 vCPUs, summing to 20 min.", "r²SCAN+rVV10 single point with band energies, 3 runs (spin-polarised): from 14 s (12 atoms, 81 k-points, bands at 1 k-point) to 6.2 min (72 atoms, 12 k-points, bands at 14 k-points, cell with vacuum) on 16 vCPUs (AMD EPYC), summing to 11 min.", "r²SCAN+rVV10 single point with band energies (12 atoms, 24 k-points, bands at 1 k-point, spin-polarised): 67 s on 4 vCPUs (Intel Xeon).", "HSE06 single point with band energies, 2 runs (12 atoms, 24 k-points, bands at 2 k-points, spin-polarised): 6.9 to 10 min each on 16 vCPUs (AMD EPYC).", "PBEsol+U single point, 2 runs (12 atoms, 10 k-points, spin-polarised): 14 to 54 s each on 4 vCPUs (AMD EPYC).", "PBEsol+U search for the lowest filling of the orbitals (12 atoms, 10 k-points, spin-polarised, light settings): 1.8 min on 4 vCPUs (AMD EPYC).", "HSE06 single point, with its SCF unconverged, 6 runs (spin-polarised, cell with vacuum): from 20 min (36 atoms, 10 k-points) to 52 min (48 atoms, 4 k-points) on 32 vCPUs (Intel Xeon), summing to 3.5 h.", "r²SCAN+rVV10 relaxation in a fixed cell, 2 runs (36 atoms, spin-polarised, cell with vacuum): 32 min (18 k-points, 4 steps) and 63 min (12 k-points, 8 steps) on 16 vCPUs (AMD EPYC).", "r²SCAN+rVV10 relaxation in a fixed cell (60 atoms, 18 k-points, spin-polarised, cell with vacuum, 5 steps): 2.2 h on 32 vCPUs (Intel Xeon).", "r²SCAN+rVV10 single point, with its SCF unconverged (36 atoms, 39 k-points, spin-polarised, cell with vacuum): 43 min on 16 vCPUs (AMD EPYC).", "r²SCAN+rVV10 single point, with its SCF unconverged (60 atoms, 39 k-points, spin-polarised, cell with vacuum): 40 min on 32 vCPUs (Intel Xeon).", "r²SCAN+rVV10 single point, 2 runs (39 k-points, spin-polarised, cell with vacuum): 61 min (60 atoms) and 68 min (36 atoms) on 32 vCPUs (Intel Xeon).", "r²SCAN+rVV10 single point, out of memory (60 atoms, 39 k-points, spin-polarised, cell with vacuum): 2 s on 32 vCPUs (Intel Xeon).", "Together these used 331 vCPU-hours.", "These runs were for 3 cuts of its faces together."]}}